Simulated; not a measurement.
{"formula": "Ti5Mn4Sn", "space_group": "P4/mmm", "property": "Bader charges", "method": {"name": "r²SCAN, with Bader's analysis of the density", "program": "our DFT code", "known_error": "In our tests on over 100 crystals, our DFT code's and VASP's mean charges of an element differed by 0.01 e in the median, and by about 0.3 e at most, in perchlorates, where our DFT code's match a calculation with all the electrons."}, "notes": ["Sites are numbered by element in the order of the structure's list, and are given only where an element's atoms differ by 0.05 e or more.", "A Bader charge is not an oxidation state: in a salt it's usually smaller, and in an alloy it also counts how the atoms share the space.", "Our own script averages the atoms' charges, and gives any maximum of the density on a bond between two like atoms of a non-metal or metalloid to those atoms.", "Electrons between the atoms, as in an electride, count as an atom's unless the density has a maximum there.", "The values leave out spin–orbit coupling.", "The remaining notes are on the crystal's structure and ground state.", "r²SCAN can give a metal moments that are too large, or that the real one lacks, and can choose the wrong order.", "r²SCAN's large moments on Mn made several metals' volumes over 5% too large in our tests."], "caution": "The crystal's structure or ground state is in some doubt; see the notes after the results.", "structure": {"cell": {"a": 3.189, "c": 15.46}, "sites": [["Ti", "1a", 0, 0, 0], ["Ti", "2g", 0, 0, 0.1973], ["Ti", "2g", 0, 0, 0.3812], ["Mn", "2h", 0.5, 0.5, 0.0972], ["Mn", "2h", 0.5, 0.5, 0.294], ["Sn", "1d", 0.5, 0.5, 0.5]], "relaxed_in": "r²SCAN", "starting_structure": "a calculated one from the Alexandria database"}, "values": {"mean_charges_e": {"Ti": 0.98, "Mn": -0.97, "Sn": -0.99}, "charges_of_unlike_sites_e": {"Ti1": 0.98, "Ti2": 1.02, "Ti3": 0.93}, "mean_basin_volumes_Å3": {"Ti": 11.9, "Mn": 18.3, "Sn": 24.5}}, "ground_state": {"method": "r²SCAN", "program": "our DFT code", "energy_above_hull_meV_per_atom": 84, "magnetic_order": "antiferromagnetic", "kind_of_order_is_decided_in_this_method": false}, "notes_on_the_results": {"notes": ["The remaining notes are on the crystal's structure and ground state.", "The magnetic order is undecided, since the lowest states are too close to rank with confidence."]}, "run_times": {"this_property": ["Our DFT code, r²SCAN single point with Bader charges (20 atoms, 288 k-points, spin-polarised): 55 s on 16 vCPUs (AMD EPYC)."]}}